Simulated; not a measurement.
{"title": "Selective deposition: CoCp(CO)₂ [dicarbonyl(cyclopentadienyl)cobalt] on a layer of the inhibitor aniline on bare Co(0001)", "layer": {"each_molecule_binds_by": "aniline → C₆H₆N* + ½ H₂", "molecules_in_the_full_cell": 3, "molecules_per_nm2": 2.0, "note": "The layer is taken as given here, whether or not it would form and last at a process's temperature."}, "notation": "A star marks what is bound to the surface, and an inhibitor's group is written as its formula in square brackets.", "series": [{"series": "Selective deposition: CoCp(CO)₂ [dicarbonyl(cyclopentadienyl)cobalt] on a layer of aniline on each surface", "what_changes": "the surface"}, {"series": "Selective deposition: each precursor on a layer of aniline on bare Co(0001)", "what_changes": "the precursor"}, {"series": "Selective deposition: CoCp(CO)₂ [dicarbonyl(cyclopentadienyl)cobalt] on a layer of each inhibitor on bare Co(0001)", "what_changes": "the inhibitor"}], "method": {"slab": "The slab was cut from the bulk crystal, with 4 atomic layers. The lowest 2 are held at the bulk's places. Its pattern was then repeated in a wider cell. Learned potentials proposed the layer's packing. For this record DFT relaxed all but the 56 held atoms of the slab's 151 (Co₁₁₂C₁₈H₁₈N₃), in a periodic cell of 13.03 by 13.03 Å at 120° (1.47 nm²) that is 25 Å high. Those atoms and that height are the full layer's.", "dft": "Plane-wave PAW DFT, with a cutoff of 540 eV (around which the plane waves fade out), a 2×2 mesh of k-points shifted from Γ by 0.5 and 0.5 of a step, Gaussian smearing of 0.2 eV and a dipole correction. Each gas is one molecule in a box, at the same cutoff. Structures were converged on r²SCAN+rVV10's own forces, to 0.05 eV/Å, or at worst 0.1, unless a doubt says otherwise, by our optimiser, in which a learned potential only chooses the next point. Each energy is then a single point with a search for lower electronic states, magnetic ones included. That search keeps the slab's magnetic order. The values in optB88-vdW and rev-vdW-DF2 are such single points on r²SCAN+rVV10's structures, and not those methods' own minima or saddles.", "search": "The structures were proposed by the potential PET-MAD (PET-MAD-S 1.6, learned from r²SCAN without spin), with D3(BJ) added. It binds molecules too strongly to a magnet, so its paths are less sure here. For binding, the whole precursor was dropped on the layer from up to 32 starts, and the lowest were briefly annealed with the layer. A reaction's own start counts as bound too, unless the potential's way in to it has a hump that would hinder it. A lower start behind such a hump is noted, or listed as a reaction if it binds by over 1.8 eV. Each search's energies count from the lowest, in DFT, of a few forms of the layer alone, among them any lower one that it had itself made. These reactions were searched, unless a note says otherwise: the sort that is fastest on the clean face and up to two others, at the roomiest places that the layer leaves, and the likeliest of a few sorts of attack on the inhibitor. For each, the precursor was lowered into the layer from up to 32 starts, held with its bonds half made, and annealed. The lowest structures were climbed to saddles, or scanned along those bonds. Where the top was low, the precursor was also drawn back out by stages, to look for a higher point on its way in. DFT then converged the best path's top and its products, but didn't follow the path between them. A saddle has a negative curvature in DFT along the reacting bonds, and may have soft unstable motions besides. Where none was reached, the top is a structure that springs held, without the springs' energy, which can lie above or below the true saddle. Where the way in has a top too, the values are for the one whose free energy at 500 K is estimated to be higher, and each rate takes whichever is higher by its own method and temperature. A second learned potential also annealed some of the best structures, and its structure is used where DFT found that clearly lower. A lower pose or path, or another reaction altogether, may exist.", "warnings": "The optimiser's points go through the program's interface for dynamics, which can warn of a trajectory's energy whenever the search jumps to an unrelated structure. A real change of electronic state at a given structure shows against its single point, and is then listed as a doubt.", "states": "All of these are r²SCAN+rVV10's, unless a key names another method. An atom's number is its place in the cell, and a bonded neighbour is any atom within about 1.3 times the sum of the covalent radii, which at a saddle can be a mere contact. Energies count from the surface before the step, with any arriving gas far away. Atoms' moments are Hirshfeld's. The dipole is the whole cell's, and is positive where its positive end is on top. The room above a site is the mean distance to the inhibitors' nearest heavy atom from points 1.5, 3 and 4.5 Å above it, each counted up to 6 Å. Positions are those of the precursor and the atoms that hold it, with the vacuum along +z.", "rates": "Rates are by transition-state theory, from each named method's energies on r²SCAN+rVV10's structures, with a value for each temperature. The spread is the range of the methods' logarithms. rev-vdW-DF2 and optB88-vdW are close kin, so their agreement shows little. Gases are ideal, with their translation, rigid rotation, symmetry number and spin. Estimated vibrations come from a rule of ours, which turns a gas's rigid motions into soft vibrations and is fitted to calculated ones, so their prefactors are only typical ones. On 919 calculated states, most of them outside that fit, it misses the free energy's thermal part by 12% on average (about 13-fold in a rate at 280 °C), and by far more with bulky ligands, so it's shifted to match a like calculated state where there is one. For a bulky precursor that is bonded or reacting on an insulator's layer, that shift instead comes from fits of ours to how tightly its structure is held, made on about 4,000 calculated states. With each face left out in turn, they miss those states' thermal part by 5% on average (about threefold in a rate at 250 °C). They're less sure in the most crowded states, and at a top that is no saddle. On a conductor's layer the same fits are used, and are less sure, since they were made on insulators. They're corrected there by half of their mean miss on the clean face, for that precursor or else for others. Every site is taken to cover 0.2 nm², to match the calculated one, to ignore its neighbours and to trap each molecule that strikes it while it's empty. Desorption follows from that by detailed balance. “At once” marks a constant over kT/h, about 10¹³ s⁻¹, where this theory fails and no spread is given. A reaction's rate is how fast an unreacted site is converted for good, if that were its only reaction. A product can fall back until its by-product leaves, or until a further step uses it up, which is assumed to take a second. Only the time that a site spends unreacted is counted, so a rate can exceed that step's. The rate includes the wait for a molecule, so it can't exceed the collisions, and methods that all reach that limit may still differ on the barrier. Tunnelling, other conformers and a weakly bound molecule's free gliding are left out, so the spread isn't the whole error. These are single steps on an ideal face, and not rates of growth. An unbonded top on the way in has a loose molecule's estimate, plus 0.14 eV at 500 K, which is the mean excess of six such tops' own vibrations on oxides."}, "known_errors": ["This method's transition states missed our check against measurements: r²SCAN+rVV10 put 18 of 19, mostly of small molecules on silicon and metals, lower against the gas than experiments do, and was off by 0.38 eV on average (76% of their mean size, or 3.7 decades in a rate at 250 °C), and rev-vdW-DF2 by 0.30 eV (59%). A second check judged r²SCAN+rVV10's mean errors by pass marks that we fixed beforehand. Its measurements are mostly of small molecules, and its desorptions mostly of weakly bound ones, near 200 K. The 55 free-energy barriers to desorption from metals were 22% off, mostly too high, which passes, but is no better than guessing one value for all (rev-vdW-DF2 was 30% off, mostly too low, and misses). Without Au and Ag r²SCAN+rVV10's error is 32%, which would miss. The 31 on bare oxides and graphite were 18% off, which passes (rev-vdW-DF2 was 29% off, and misses). The 20 prefactors of desorption were 1.5 decades off, mostly too high, which only just passes, but is no better than guessing one value for all. The 16 free-energy barriers to a first reaction on metals were 26% off, mostly too low, which misses (rev-vdW-DF2 was 26% off, mostly too low, and misses). The 14 free-energy barriers to a layer's decomposition on metals were 51% off, mostly too high, which misses, and is no better than guessing one value for all (rev-vdW-DF2 was 50% off, and misses). The worst was four times too high, in a perfect layer that left its fragments no free site, and 3 more layers gave no value. The 10 chances that a precursor reacts at a collision were 4.2 decades off, too high in 8, which misses, and is no better than guessing one value for all (rev-vdW-DF2 was 4.0 decades off, too high in 8, and misses). About half of those references are our estimates from the dose that saturates a face, whereas the calculation is for its best site. The 12 chances that H₂ or CH₄ reacts at a collision with a metal were 1.6 decades off, too high in 12, which passes (rev-vdW-DF2 was 1.0 decades off, too high in 10, and passes). The 43 full layers' densities were 27% off, which misses. On metals the outcome was right for 42 of 43 molecules that react on heating, and 18 of 27 that leave whole, which misses. Another 5 of its slowest cases hadn't ended. No rate was checked for a precursor of Mo, Ru or Hf, on a native oxide, or for any precursor on a layer.", "The layer is one packing in a small periodic cell, on an ideal slab, and a missing molecule repeats in every cell. A real layer has a range of gaps, and boundaries and dirt, and can spread aside to make room. A co-reactant can also change it, as by hydrolysing a silane's remaining ligands. So these numbers don't say whether a real film grows. No barrier in a layer has been checked against a measurement.", "Forty cases on layers were searched again, from another seed and with twice the effort. In r²SCAN+rVV10, 76 bound states moved by 0.06 eV on average (5% of the binding), and three were lower by 0.2 to 0.9 eV. 126 reactions' tops moved by 0.15 eV (13% of their mean distance from the gas's level): 12 were lower by 0.2 to 1.3 eV, and 14 higher by 0.2 to 1.0. So the fastest rate at 250 °C moved over a hundredfold on 17 of 75 faces. Both searches share their potentials and their rules for sites, and can miss the same path.", "Outside the rates, energies are electronic ones, extrapolated to no smearing, with no zero-point, thermal or entropy terms and no spin–orbit coupling. They hold for this slab and coverage, and the slab's size wasn't varied for this case.", "These are calculated steps on ideal slabs, and no forecast of whether or where a film grows, even where the methods agree. A rule that we built on such steps called 22 of 50 published cases of selective deposition rightly (44%), where always saying “no selectivity” gets 25."], "on_the_full_layer": {"the_layer_alone": {"room_above_the_roomiest_site_Å": 2.9, "moments_muB": {"cell": 199.38}, "work_function_eV": 3.26, "cell's_moment_by_method_muB": {"r²SCAN+rVV10": 199.4, "rev-vdW-DF2": 182.4, "optB88-vdW": 181.5}, "dipole_e_Å": 1.54}, "binding": {"doubts": ["Some of these results are doubtful; see the notes after them."], "value": {"quantity": "adsorption energy of the whole precursor, which is negative where it binds", "eV": {"r²SCAN+rVV10": -0.8, "optB88-vdW": -0.94, "rev-vdW-DF2": -0.71}, "agreement": "The slab's 3 methods with dispersion agree on the sign, and span 0.23 eV, or 29% of r²SCAN+rVV10's value."}, "held_by": "no bond or hydrogen bond, going by distances", "shortest_distances_Å": {"its Co to an inhibitor's H": 2.75}, "height_of_its_Co_above_the_undisturbed_layer's_highest_heavy_atom_Å": 2.8, "bader_charge_of_the_bound_molecule_e": 0.0, "notes_on_the_results": {"doubts": ["The search moved inhibitors by up to 1.9 Å across the face, and the energies include that. No barrier to those moves was calculated, so the layer may block more than this shows."]}}, "reactions": [{"sort": "scission of its Co–C₅H₅ bond", "equation": "CoCp(CO)₂ → Co(CO)₂* + C₅H₅*", "outcome": "Its products didn't keep their bonds as DFT relaxed them."}, {"sort": "scission of its Co–CO bond", "equation": "CoCp(CO)₂ → Co(C₅H₅)(CO)* + CO*"}, {"sort": "an attack at the inhibitor's own N–H", "equation": "[C₆H₅N]H* + CoCp(CO)₂ → [C₆H₅N]Co(CO)₂* + CpH"}], "not_searched": ["The clean face's reaction CoCp(CO)₂ → C₇H₄CoO₂* + H*, by C–H scission wasn't searched here."], "rates": {"celsius": [150, 250, 350], "gas_pressure_Pa": 10, "log10_collisions_with_a_site_per_second": [4.3, 4.2, 4.2], "the_whole_molecule": {"vibrations": "estimated", "entropy_of_adsorption_J_per_mol_K_at_250_C_and_1_bar": -175, "desorption": {"log10_prefactor_per_second_at_250_C": 17.2, "arrhenius_activation_energy_eV_at_250_C": {"r²SCAN+rVV10": 0.68, "rev-vdW-DF2": 0.6, "optB88-vdW": 0.82}, "log10_rate_constant_per_second": {"r²SCAN+rVV10": [9.0, 10.6, 11.6], "rev-vdW-DF2": [10.1, 11.4, 12.4], "optB88-vdW": [7.4, 9.3, 10.5], "spread": [2.7, 2.1, 1.9]}}, "log10_share_of_sites_taken_if_it_did_not_react": {"r²SCAN+rVV10": [-4.7, -6.4, -7.5], "rev-vdW-DF2": [-5.8, -7.2, -8.2], "optB88-vdW": [-3.1, -5.0, -6.3], "spread": [2.7, 2.2, 1.9]}}, "reactions": [{"equation": "CoCp(CO)₂ → Co(C₅H₅)(CO)* + CO*"}, {"equation": "[C₆H₅N]H* + CoCp(CO)₂ → [C₆H₅N]Co(CO)₂* + CpH, where the inhibitor's group is in square brackets", "vibrations": "estimated", "over_its_transition_state_from_the_bound_molecule": {"log10_prefactor_per_second_at_250_C": 13.0, "log10_rate_constant_per_second": {"r²SCAN+rVV10": [3.5, 5.3, 6.6], "rev-vdW-DF2": [-3.5, -0.4, 1.8], "optB88-vdW": [-3.3, -0.2, 1.9], "spread": [7.0, 5.7, 4.8]}}, "log10_rate_per_site_per_second_if_it_were_the_only_reaction": {"r²SCAN+rVV10": [-1.2, -1.0, -0.9], "rev-vdW-DF2": [-9.3, -7.6, -6.4], "optB88-vdW": [-6.4, -5.2, -4.4], "spread": [8.1, 6.6, 5.5]}}]}}, "on_the_layer_with_one_molecule_missing": {"the_layer_alone": {"room_above_the_roomiest_site_Å": 5.1, "moments_muB": {"cell": 199.51}, "work_function_eV": 3.69, "cell's_moment_by_method_muB": {"r²SCAN+rVV10": 199.5, "rev-vdW-DF2": 183.4, "optB88-vdW": 182.5}, "dipole_e_Å": 1.19}, "binding": {"value": {"quantity": "adsorption energy of the whole precursor, which is negative where it binds", "eV": {"r²SCAN+rVV10": -2.73, "optB88-vdW": -2.67, "rev-vdW-DF2": -2.72}, "agreement": "The slab's 3 methods with dispersion agree on the sign, and span 0.06 eV, or 2% of r²SCAN+rVV10's value."}, "held_by": "bonding of its C to the face's Co, bonding of its Co to the face's Co and bonding of its O to the face's Co", "shortest_distances_Å": {"its C to the face's Co": 1.99}, "height_of_its_Co_above_the_undisturbed_layer's_highest_heavy_atom_Å": 0.0, "bader_charge_of_the_bound_molecule_e": -1.27}, "reactions": [{"sort": "scission of its Co–C₅H₅ bond", "equation": "CoCp(CO)₂ → Co(CO)₂* + C₅H₅*"}, {"sort": "scission of its Co–CO bond", "equation": "CoCp(CO)₂ → Co(C₅H₅)(CO)* + CO*"}, {"sort": "an attack at the inhibitor's own N–H", "equation": "[C₆H₅N]H* + CoCp(CO)₂ → [C₆H₅N]Co(CO)₂* + CpH, where the product has changes beyond this equation (1 CO parted from the Co)", "outcome": "DFT converged a saddle, which in the learned potential leads from the whole precursor to the products. On the way in between the inhibitors, the potential found no hump that lay above both its own top of the reaction and a level 1.1 eV under the gas.", "doubts": ["Some of these results are doubtful; see the notes after them."], "values": [{"quantity": "energy of the saddle, from the layer and the gas apart", "eV": {"r²SCAN+rVV10": -1.07, "optB88-vdW": -1.49, "rev-vdW-DF2": -1.44}, "agreement": "The slab's 3 methods with dispersion agree on the sign, and span 0.42 eV, or 39% of r²SCAN+rVV10's value."}, {"quantity": "barrier, from the bound precursor to the saddle", "eV": {"r²SCAN+rVV10": 1.66, "optB88-vdW": 1.18, "rev-vdW-DF2": 1.28}, "agreement": "The slab's 3 methods with dispersion span 0.48 eV, or 29% of r²SCAN+rVV10's value."}, {"quantity": "reaction energy with all the products on the surface, from the layer and the gas apart", "eV": {"r²SCAN+rVV10": -2.12, "optB88-vdW": -2.4, "rev-vdW-DF2": -2.32}, "agreement": "The slab's 3 methods with dispersion agree on the sign, and span 0.28 eV, or 13% of r²SCAN+rVV10's value."}, {"quantity": "reaction energy with its last product in the gas, from the layer and the gas apart", "eV": {"r²SCAN+rVV10": -0.59, "optB88-vdW": -0.84, "rev-vdW-DF2": -0.79}, "agreement": "The slab's 3 methods with dispersion agree on the sign, and span 0.25 eV, or 42% of r²SCAN+rVV10's value."}], "states": [{"state": "the reaction's top", "energy_eV": -1.07, "lengths_Å": {"H133–C140": 1.31, "Co139–N126": 1.98, "N126–H133": 1.39, "Co139–C140": 3.07, "Co139–C141": 3.47, "Co139–C142": 3.03, "Co139–C143": 2.28, "Co139–C144": 2.35}, "height_of_its_Co_above_the_undisturbed_layer's_highest_heavy_atom_Å": -0.4, "bonded_neighbours_Å": {"N126": "C127 1.38, Co102 1.90, Co139 1.98", "H133": "C140 1.31", "Co139": "C152 1.89, C143 2.28, C144 2.35, N126 1.98, Co106 2.33, Co88 2.34, Co102 2.52, Co91 2.66", "C140": "H145 1.09, H133 1.31, C141 1.45, C144 1.46"}, "bader_charges_e": {"N126": -1.19, "H133": 0.31, "Co139": 0.58, "C140": -0.16}, "moments_muB": {"cell": 200.09, "N126": 0.08, "H133": 0.0, "Co139": 1.52, "C140": 0.02}, "work_function_eV": 4.09, "dipole_e_Å": 0.87}, {"state": "the products on the surface", "energy_eV": -2.12, "lengths_Å": {"H133–C140": 1.09, "Co139–N126": 1.92, "N126–H133": 2.81, "Co139–C140": 2.98, "Co139–C141": 3.16, "Co139–C142": 2.72, "Co139–C143": 2.04, "Co139–C144": 2.11}, "height_of_its_Co_above_the_undisturbed_layer's_highest_heavy_atom_Å": -0.1, "bonded_neighbours_Å": {"N126": "C127 1.38, Co139 1.92, Co102 1.98, Co88 2.01, Co97 2.12", "H133": "C140 1.09", "Co139": "N126 1.92, C152 1.94, C143 2.04, C144 2.11, Co106 2.33, Co88 2.46, Co102 2.72", "C140": "H133 1.09, H145 1.10, C141 1.50, C144 1.51"}, "bader_charges_e": {"N126": -1.28, "H133": 0.02, "Co139": 0.7, "C140": 0.04}, "moments_muB": {"cell": 200.34, "N126": 0.13, "H133": 0.0, "Co139": 1.56, "C140": 0.0}, "work_function_eV": 3.71, "dipole_e_Å": 1.17}, {"state": "the surface without what leaves", "energy_eV": -0.59, "lengths_Å": {"Co139–N126": 1.9}, "height_of_its_Co_above_the_undisturbed_layer's_highest_heavy_atom_Å": -0.4, "bonded_neighbours_Å": {"N126": "C127 1.37, Co139 1.90, Co102 1.99, Co88 2.24, Co97 2.26", "Co139": "N126 1.90, C150 2.05, Co88 2.25, Co106 2.41, Co91 2.47"}, "bader_charges_e": {"N126": -1.25, "Co139": 0.68}, "moments_muB": {"cell": 200.62, "N126": 0.19, "Co139": 1.92}, "work_function_eV": 4.03, "dipole_e_Å": 0.92}], "notes_on_the_results": {"doubts": ["Bonds that the equation doesn't show have changed in the reaction's top (Co139–C150 parted), and its energy includes that.", "Bonds that the equation doesn't show have changed in the products on the surface (Co139–C150 parted), and its energy includes that.", "The relaxation of the surface without what leaves stopped short, with a largest force of 0.44 eV/Å, so its energy is too high.", "Bonds that the equation doesn't show have changed in the surface without what leaves (Co139–C152 parted), and its energy includes that."]}}], "not_searched": ["The clean face's reaction CoCp(CO)₂ → C₇H₄CoO₂* + H*, by C–H scission wasn't searched here."], "rates": {"celsius": [150, 250, 350], "gas_pressure_Pa": 10, "log10_collisions_with_a_site_per_second": [4.3, 4.2, 4.2], "the_whole_molecule": {"vibrations": "estimated", "entropy_of_adsorption_J_per_mol_K_at_250_C_and_1_bar": -207, "desorption": {"log10_prefactor_per_second_at_250_C": 18.8, "arrhenius_activation_energy_eV_at_250_C": {"r²SCAN+rVV10": 2.68, "rev-vdW-DF2": 2.67, "optB88-vdW": 2.62}, "log10_rate_constant_per_second": {"r²SCAN+rVV10": [-13.1, -7.0, -2.9], "rev-vdW-DF2": [-13.0, -6.9, -2.8], "optB88-vdW": [-12.4, -6.4, -2.4], "spread": [0.7, 0.6, 0.5]}}, "log10_share_of_sites_taken_if_it_did_not_react": {"r²SCAN+rVV10": [0.0, 0.0, 0.0], "rev-vdW-DF2": [0.0, 0.0, 0.0], "optB88-vdW": [0.0, 0.0, 0.0], "spread": [0.0, 0.0, 0.0]}}, "reactions": [{"equation": "CoCp(CO)₂ → Co(CO)₂* + C₅H₅*"}, {"equation": "CoCp(CO)₂ → Co(C₅H₅)(CO)* + CO*"}, {"equation": "[C₆H₅N]H* + CoCp(CO)₂ → [C₆H₅N]Co(CO)₂* + CpH, where the inhibitor's group is in square brackets, and the product has changes beyond this equation (1 CO parted from the Co)", "vibrations": "estimated", "over_its_transition_state_from_the_bound_molecule": {"log10_prefactor_per_second_at_250_C": 13.9, "log10_rate_constant_per_second": {"r²SCAN+rVV10": [-4.1, -0.7, 1.7], "rev-vdW-DF2": [0.3, 2.9, 4.7], "optB88-vdW": [1.6, 3.9, 5.5], "spread": [5.7, 4.6, 3.8]}}, "log10_rate_per_site_per_second_if_it_were_the_only_reaction": {"r²SCAN+rVV10": [-5.3, -1.0, 1.6], "rev-vdW-DF2": [-2.8, 1.2, 3.7], "optB88-vdW": [-1.5, 2.2, 4.1], "spread": [3.8, 3.2, 2.5]}}]}}, "run_times": ["annealing of the layer with the learned potential PET-MAD and D3(BJ), 2 runs (138 to 151 atoms): 681 to 696 s each on 16 vCPUs (AMD EPYC).", "search for the precursor's poses on the layer with the learned potential PET-MAD and D3(BJ), 2 runs (153 to 166 atoms): 953 to 1,131 s each on 16 vCPUs (AMD EPYC).", "search for the precursor's reaction in the layer with the learned potential PET-MAD and D3(BJ), 6 runs (153 to 166 atoms): 2,966 to 4,236 s each on 16 vCPUs (AMD EPYC).", "r²SCAN+rVV10 relaxation of a molecule in the DFT code, with the learned potential PET-MAD choosing the steps, 2 runs (11 to 15 atoms): 29 to 67 s each on 8 vCPUs (AMD EPYC).", "r²SCAN+rVV10 single point of a molecule in the DFT code, with a search for lower electronic states, 2 runs (11 to 15 atoms): 51 to 53 s each on 8 vCPUs (AMD EPYC).", "r²SCAN+rVV10 relaxation, with the learned potential PET-MAD choosing the steps, 14 runs (142 to 166 atoms): 659 to 2,820 s each on 32 vCPUs (AMD EPYC, Intel Xeon).", "anneals by molecular dynamics, and relaxations with a learned potential, and not DFT, 7 runs (153 to 166 atoms): 53 to 123 s each on one shared H100.", "r²SCAN+rVV10 relaxation, with the learned potential PET-OMat choosing the steps, 9 runs (138 to 151 atoms): 473 to 2,249 s each on 32 vCPUs (AMD EPYC, Intel Xeon).", "r²SCAN+rVV10 single point, with a search for lower electronic states, 19 runs (138 to 166 atoms): 400 to 1,733 s each on 32 vCPUs (AMD EPYC, Intel Xeon).", "r²SCAN+rVV10 held relaxation, with the learned potential PET-MAD choosing the steps (166 atoms): 1,977 s on 32 vCPUs (Intel Xeon).", "r²SCAN+rVV10 search for a saddle in the DFT code, with the learned potential PET-MAD choosing the steps, 9 runs (153 to 166 atoms): 1,315 to 6,252 s each on 32 vCPUs (AMD EPYC, Intel Xeon).", "rev-vdW-DF2 single point, with a search for lower electronic states, 18 runs (138 to 166 atoms): 208 to 1,445 s each on 32 vCPUs (AMD EPYC, Intel Xeon).", "optB88-vdW single point, with a search for lower electronic states, 18 runs (138 to 166 atoms): 196 to 944 s each on 32 vCPUs (AMD EPYC, Intel Xeon).", "rev-vdW-DF2 single point of a molecule in the DFT code, with a search for lower electronic states, 2 runs (11 to 15 atoms): 24 to 25 s each on 8 vCPUs (AMD EPYC).", "optB88-vdW single point of a molecule in the DFT code, with a search for lower electronic states, 2 runs (11 to 15 atoms): 17 to 26 s each on 8 vCPUs (AMD EPYC)."]}